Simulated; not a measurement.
{"subject": "Diffusion of one Mn adatom on Al(110)", "series": ["Adatoms on Al(110), in which the adatom changes", "Mn adatoms on metals' fcc (110) faces, in which the substrate's metal changes"], "substrate": "The cell has Al₈₄ and one adatom, in 11.28 × 11.97 Å at 90°, and is 24.0 Å high. It was cut from the fcc crystal (a = 3.990 Å in r²SCAN+rVV10), with close-packed rows along x, and its lowest 36 atoms are held. The clean slab was relaxed in each semilocal method, also from one random shake, which found nothing lower by over 0.02 eV. No other reconstruction was tried, whatever the real face does.", "method": {"r²SCAN+rVV10": "Plane-wave PAW in the DFT code, with a cutoff of 510 eV (the middle of a smooth one), 3 × 3 k-points centred on Γ, Gaussian smearing of 0.15 eV extrapolated to zero, and a dipole correction. Spin is collinear, with a free moment. Each site and saddle is converged to 0.03 eV/Å on DFT's own forces, and each saddle's DFT curvature along its path is negative or nearly zero, unless a doubt says otherwise. Forces had an SCF tolerance of 1e-6 eV an atom, which is looser than the default. Each energy had the default, and the program's search for lower electronic states.", "PBEsol": "Converged in the same way at its own lattice constant (+0.6%), with a cutoff of 420 eV. Its points began at r²SCAN+rVV10's, and it had no search of its own for other sites or paths.", "RPBE": "Converged in the same way at its own lattice constant (+1.9%), with a cutoff of 420 eV. Its points began at r²SCAN+rVV10's, and it had no search of its own for other sites or paths.", "search": "The learned potential PET-OMat-S v1.0.0, corrected to this case's 23 r²SCAN+rVV10 points, proposed the structures. From 7 unlike places it found 1 site and traced 2 paths between sites, and 2 exchanges with one surface atom, of which DFT followed the lowest if it came within about 0.6 eV of the hops. Every energy here is DFT's, but which sites a saddle joins, and the stability of each point in other directions, rest on that corrected potential.", "left_out": "The energies have no zero-point or thermal part, and no spin–orbit coupling. The cell is neutral, and the surface has no defects but those named."}, "known_errors": ["Against 87 measured barriers on flat faces, mostly of metals, r²SCAN+rVV10's median error is 26% (0.08 eV), more often too high than too low, which misses our mark of 20%. Between cases that share an adatom or a substrate and differ by over 0.1 eV, it has the right order in 169 of 186 pairs, with a mean error of 47% of the mean difference. The measurements have errors too, and those of different laboratories sometimes differ severalfold. On the 67 that all three have, the median errors are 25% in r²SCAN+rVV10, 26% in PBEsol and 19% in RPBE.", "Against 26 measured adsorption energies of metal atoms, nearly all on metals, r²SCAN+rVV10's median error is 26% (0.53 eV; always guessing the measured median gives 15%), and it binds too strongly in 21. That misses our mark of 10%.", "A harder search from other starts, begun on another potential, was made for 24 random cases of this sort. It changed none of 31 barriers by over 0.03 eV, and 2 more had a value in only one of the searches. Rearranged structures are only met by chance, and it met one over 0.1 eV below the usual search's lowest in 1 of those cases. In one its lowest site was 1.6 eV (20%) higher.", "In 15 random cases on flat metals, two more layers with a finer k-mesh and more vacuum changed barriers by a mean of 0.01 eV (2% of their mean size) and at most 0.03 eV, and adsorption energies by a mean of 0.04 eV (1% or less of their mean size) and at most 0.14 eV. In 1 case the larger cell gave no barrier. In one more the two cells' lowest sites were unlike structures, 2.8 eV apart.", "In 11 random cases on flat metals, a wider cell changed barriers by a mean of 0.01 eV (3% of their mean size) and at most 0.07 eV, and adsorption energies by a mean of 0.04 eV (1% of their mean size) and at most 0.11 eV. In one more the two cells' lowest sites were unlike structures, 1.1 eV apart."], "meanings": "An adsorption energy is from the clean slab and the free atom, and is negative where the atom binds. A barrier for hopping is the highest saddle on the lowest route that was found from the adatom's lowest site to a copy of it, less that site's energy. A structure counts as rearranged, and not as a site, if an atom of the slab has left its place, or if the adatom lies over 2 Å below where it would touch the slab from above (by covalent radii). In an exchange the adatom takes a surface atom's place, and that atom becomes the adatom. Its barrier also counts from the lowest site.", "doubts": ["Some of these results are doubtful; see the notes after them."], "energies_eV": {"barrier for hopping, in the easiest direction": {"r²SCAN+rVV10": 0.559, "PBEsol": 0.55, "RPBE": 0.557}, "barrier for hopping, in any other direction": {"r²SCAN+rVV10": 1.226, "PBEsol": 1.505, "RPBE": 1.235}, "barrier for exchange with a surface atom": {"r²SCAN+rVV10": 0.433, "PBEsol": 0.329, "RPBE": 0.38}, "adsorption energy": {"r²SCAN+rVV10": -3.105, "PBEsol": -3.688, "RPBE": -2.85}, "adsorption energy in the rearranged structure": {"r²SCAN+rVV10": -3.622}}, "agreement_between_methods": ["The barrier for hopping spans 0.009 eV among these 3 methods, or 2% of their mean size.", "The adsorption energy spans 0.838 eV among these 3 methods, or 26% of their mean size.", "Of the easiest hop and exchange, exchange is lower in r²SCAN+rVV10, PBEsol and RPBE.", "They agree on the sign of each energy that more than one of them gives."], "rates_per_second": {"about": "At 25, 100, 250 and 400 °C, for crossing one copy of that saddle from the site that its barrier counts from, by transition-state theory with no tunnelling or recrossing. Every method takes r²SCAN+rVV10's prefactors, which treat the adatom alone, on a held slab, as a quantum harmonic oscillator. The prefactors haven't been checked against measurements, and an error of 0.1 eV in a barrier changes a rate 49-fold at 25 °C and 5.6-fold at 400 °C.", "hopping, in the easiest direction": {"prefactor": "4.2e12, 4.2e12, 4.2e12, 4.2e12 (from vibrations of 3.9, 4.5 and 5.0 THz at the site, and 3.7 and 5.9 THz across the saddle)", "r²SCAN+rVV10": "1.5e3, 1.2e5, 1.7e7, 2.7e8", "PBEsol": "2.1e3, 1.6e5, 2.1e7, 3.2e8", "RPBE": "1.6e3, 1.3e5, 1.8e7, 2.8e8", "fastest_over_slowest": "1.4, 1.3, 1.2, 1.2"}, "hopping, in any other direction": {"prefactor": "5.3e12, 5.2e12, 5.2e12, 5.2e12 (from vibrations of 3.9, 4.5 and 5.0 THz at the site, and 3.9 and 4.4 THz across the saddle)", "r²SCAN+rVV10": "1.0e-8, 1.4e-4, 8.0e0, 3.4e3", "PBEsol": "1.9e-13, 2.5e-8, 1.6e-2, 2.8e1", "RPBE": "7.0e-9, 1.1e-4, 6.6e0, 2.9e3", "fastest_over_slowest": "5.2e4, 5.9e3, 4.9e2, 1.2e2"}, "exchange with a surface atom": {"prefactor": "4.2e12, 4.2e12, 4.2e12, 4.2e12 (assumed to be that for hopping in the easiest direction, so these rates may be tenfold off or more)", "r²SCAN+rVV10": "2.0e5, 5.9e6, 2.8e8, 2.4e9", "PBEsol": "1.2e7, 1.5e8, 2.8e9, 1.4e10", "RPBE": "1.6e6, 3.1e7, 9.1e8, 5.9e9", "fastest_over_slowest": "57, 25, 10, 6"}}, "routes_in_r²SCAN+rVV10": {"barrier for hopping, in the easiest direction": "The route runs along the close-packed rows. On the corrected potential the route has 1 move, of 2.8 Å, and advances by (2.8, 0.0) Å.", "barrier for hopping, in any other direction": "The route runs across the close-packed rows. On the corrected potential the route has 1 move, of 4.0 Å, and advances by (0.0, -4.0) Å.", "barrier for exchange with a surface atom": "On the corrected potential the Al atom that is pushed out ends 4.9 Å from where the adatom was, across the close-packed rows."}, "sites_and_saddles_in_r²SCAN+rVV10": {"lowest site": {"place": "a hollow of the trough", "nearest_neighbours_A": "1 Al at 2.57, 4 Al at 2.63", "height_over_the_clean_slab's_outermost_atom_A": 1.16, "most_displaced_atom_of_the_slab": "Al, by 0.14 Å", "adatom's_Hirshfeld_moment_muB": 3.99, "cell's_moment_muB": 3.42, "change_in_the_work_function_eV": 0.0, "atoms_around_the_adatom_A": "Mn 0.00 0.00 0.00; Al 0.00 0.00 -2.57; Al 1.45 1.93 -1.05; Al 1.45 -1.93 -1.05; Al -1.45 -1.93 -1.05; Al -1.45 1.93 -1.05; Al 2.84 0.00 -2.49; Al -2.85 0.00 -2.50"}, "saddle of the hop in the easiest direction": {"energy_over_the_lowest_site_eV": 0.559, "place": "a long bridge, in the trough", "nearest_neighbours_A": "2 Al at 2.50, 2 Al at 2.76", "height_over_the_clean_slab's_outermost_atom_A": 1.13, "most_displaced_atom_of_the_slab": "Al, by 0.29 Å", "adatom's_Bader_charge_e": -0.33, "adatom's_Hirshfeld_moment_muB": 4.3, "cell's_moment_muB": 3.71, "change_in_the_work_function_eV": -0.05, "adatom's_rough_share_of_the_motion_along_the_path": 0.82, "atoms_around_the_adatom_A": "Mn 0.00 0.00 0.00; Al 0.00 2.27 -1.04; Al 0.00 -2.27 -1.04; Al -1.39 0.00 -2.38; Al 1.39 0.00 -2.38; Al -2.81 -1.99 -1.10; Al -2.81 1.99 -1.10; Al 2.81 1.99 -1.10; Al 2.81 -1.99 -1.10"}, "saddle of the hop in another direction": {"energy_over_the_lowest_site_eV": 1.226, "place": "a short bridge, on a row", "nearest_neighbours_A": "2 Al at 2.58", "height_over_the_clean_slab's_outermost_atom_A": 2.1, "most_displaced_atom_of_the_slab": "Al, by 0.23 Å", "adatom's_Hirshfeld_moment_muB": 4.95, "cell's_moment_muB": 5.05, "change_in_the_work_function_eV": -0.16, "adatom's_rough_share_of_the_motion_along_the_path": 0.97, "atoms_around_the_adatom_A": "Mn 0.00 0.00 0.00; Al 1.62 0.01 -2.01; Al -1.62 0.01 -2.01; Al 0.00 -1.90 -3.28; Al 0.00 1.91 -3.28; Al -1.41 -3.95 -2.09; Al 1.41 -3.95 -2.09; Al -1.41 3.96 -2.09; Al 1.41 3.96 -2.09"}, "saddle of the exchange": {"energy_over_the_lowest_site_eV": 0.433, "nearest_neighbours_A": "1 Al at 2.57, 1 Al at 2.59, 1 Al at 2.62, 1 Al at 2.75, 1 Al at 2.81", "height_over_the_clean_slab's_outermost_atom_A": 0.84, "most_displaced_atom_of_the_slab": "Al, by 1.13 Å, with its neighbours 1 Mn at 2.59, 1 Al at 2.67, 1 Al at 2.71, 2 Al at 2.87 Å", "adatom's_Bader_charge_e": -0.19, "adatom's_Hirshfeld_moment_muB": 4.12, "cell's_moment_muB": 3.63, "change_in_the_work_function_eV": 0.03, "adatom's_rough_share_of_the_motion_along_the_path": 0.47, "atoms_around_the_adatom_A": "Mn 0.00 0.00 0.00; Al 0.96 0.47 -2.33; Al -0.60 -2.51 -0.26; Al -0.54 2.44 -0.77; Al 2.18 -1.47 -0.81; Al -1.88 0.40 -2.05; Al 2.28 2.32 -0.79; Al -3.28 -1.61 -0.80; Al -0.51 -1.56 -3.55"}, "end of the exchange": {"nearest_neighbours_A": "1 Al at 2.68, 1 Al at 2.69, 1 Al at 2.71, 1 Al at 2.72, 1 Al at 2.73, 1 Al at 2.74, 1 Al at 2.80, 1 Al at 2.82", "height_over_the_clean_slab's_outermost_atom_A": -0.06, "most_displaced_atom_of_the_slab": "Al, by 2.80 Å, with its neighbours 1 Al at 2.67, 1 Al at 2.68, 1 Al at 2.71, 1 Mn at 2.73, 1 Al at 2.74 Å", "place": "in the place of the atom that it pushed out", "adatom's_Hirshfeld_moment_muB": 3.78, "cell's_moment_muB": 3.55, "change_in_the_work_function_eV": 0.15, "atoms_around_the_adatom_A": "Mn 0.00 0.00 0.00; Al 1.45 -1.86 -1.28; Al -1.40 -1.88 -1.33; Al 0.01 0.12 -2.71; Al -1.40 2.05 -1.11; Al -1.38 -1.89 1.41; Al 1.39 2.06 -1.14; Al -2.79 0.04 0.14; Al 2.81 0.08 0.06; Al 0.08 -3.76 0.18; Al -2.82 0.13 -2.71; Al 2.85 0.14 -2.73; Al 0.01 4.12 0.08"}}, "clean_surface": {"work_function_eV": {"r²SCAN+rVV10": 4.03, "PBEsol": 4.01, "RPBE": 3.91}}, "free_atom": {"moment_muB": {"r²SCAN+rVV10": 5.0, "PBEsol": 5.0, "RPBE": 5.0}}, "notes_on_the_results": {"doubts": ["The search met a structure in which the atom has gone beneath the surface, or displaced or reacted with its atoms, and which is 0.52 eV lower in r²SCAN+rVV10. So any barriers are those of a metastable adatom. In r²SCAN+rVV10 that structure is the exchange's end."]}, "run_times": ["r²SCAN+rVV10 relaxation of a bulk metal in the DFT code (1 atoms): 7 s on 8 vCPUs (AMD EPYC).", "r²SCAN+rVV10 relaxation of a clean slab (84 atoms): 137 s on 16 vCPUs (AMD EPYC).", "search for sites and paths on the learned potential PET-OMat-S v1.0.0 (85 atoms): 106 s on 8 vCPUs (AMD EPYC).", "r²SCAN+rVV10 single points that steer the search in the DFT code, 6 runs (85 atoms): 12 to 16 s each on one H100.", "search for sites and paths on the learned potential PET-OMat-S v1.0.0, corrected to the DFT points so far, 3 runs (85 atoms): 91 to 199 s each on 8 vCPUs (AMD EPYC, Intel Xeon).", "r²SCAN+rVV10 points that settle a minimum, and its search for lower states, in the DFT code, 2 runs (85 atoms): 34 to 44 s each on one H100.", "r²SCAN+rVV10 points that settle a saddle, and its search for lower states, in the DFT code, 3 runs (85 atoms): 37 to 45 s each on one H100.", "r²SCAN+rVV10 single point of a clean slab, with the search for lower states, in the DFT code (84 atoms): 254 s on 16 vCPUs (Intel Xeon 6975P-C).", "r²SCAN+rVV10 states of a free atom in the DFT code (1 atoms): 39 s on 8 vCPUs (AMD EPYC).", "r²SCAN+rVV10 single points for the adatom's vibrations in the DFT code, 3 runs (85 atoms): 26 to 32 s each on one H100.", "PBEsol relaxation of a bulk metal in the DFT code (1 atoms): 5 s on 8 vCPUs (AMD EPYC).", "PBEsol relaxation of a clean slab, 2 runs (84 atoms): 12 to 55 s each on 16 vCPUs (AMD EPYC).", "PBEsol single point of a clean slab, with the search for lower states, in the DFT code (84 atoms): 99 s on 16 vCPUs (AMD EPYC).", "PBEsol states of a free atom in the DFT code (1 atoms): 10 s on 8 vCPUs (AMD EPYC).", "PBEsol points that settle a minimum, and its search for lower states, in the DFT code (85 atoms): 29 s on one H100.", "PBEsol points that settle a saddle, and its search for lower states, in the DFT code, 3 runs (85 atoms): 31 to 50 s each on one H100.", "RPBE relaxation of a bulk metal in the DFT code (1 atoms): 6 s on 8 vCPUs (AMD EPYC).", "RPBE relaxation of a clean slab, 2 runs (84 atoms): 13 to 66 s each on 16 vCPUs (AMD EPYC).", "RPBE single point of a clean slab, with the search for lower states, in the DFT code (84 atoms): 122 s on 16 vCPUs (AMD EPYC).", "RPBE states of a free atom in the DFT code (1 atoms): 13 s on 8 vCPUs (AMD EPYC).", "RPBE points that settle a minimum, and its search for lower states, in the DFT code (85 atoms): 45 s on one H100.", "RPBE points that settle a saddle, and its search for lower states, in the DFT code, 3 runs (85 atoms): 32 to 36 s each on one H100."]}